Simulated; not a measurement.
{"title": "Bi dissolved in Rh", "series": ["Bi in elemental metals, on the host's site", "Guests in Rh, on the host's site"], "method": "Plane-wave PAW DFT in our DFT code, in a neutral periodic cell of the ideal crystal, of fixed size, at 0 K, with no zero-point energy or spin–orbit coupling. The learned potential PET-OMat-S 1.0 proposed starting structures, and gives none of the values. r²SCAN relaxed them with quicker settings: a 2×2×2 k-mesh, a smearing of 0.2 eV, coarser grids, larger cores for a host's late metals, and plane waves that fade out around 390 eV. r²SCAN's energies are single points at those structures, on a 6×6×6 mesh (interpolated from a coarser one) with that cutoff at 450 eV and a search for lower electronic and magnetic states, and are extrapolated from a smearing of 0.1 eV to none. PBEsol, RPBE and optB86b-vdW gave single points on the coarse mesh, with spin only where r²SCAN has moments and with those structures stretched to each one's own lattice, and take r²SCAN's correction for the mesh.", "definitions": "A solution energy is that of putting one guest atom in the crystal, and is positive where that costs energy. The guest comes from rhombohedral Bi. A removed host atom joins the host. A relaxation volume is by how much the defect would swell a free crystal, from the cell's pressure. The strain energy is roughly what that swelling would take off the solution energy, and hasn't been taken off. A route's highest saddle includes the making of any vacancy, and so is its activation energy in equilibrium, along its easiest direction. Routes and sites that aren't listed aren't compared, and may be lower.", "known_errors": "These solution energies haven't been checked against measurements. In metals, solutes' activation energies by vacancies were on average 6% off the measured ones, and their differences 74%. That misses our mark for the differences. In tests, a final mesh 1.6 times as dense moved 9 solution energies by 0.03 eV on average (0.9% of their size, and 0.06 eV at most). Cells of twice the size moved 15 solution energies by 0.05 eV on average (1.4% of their size, and 0.19 eV at most). VASP in our DFT code's place moved 9 solution energies by 0.01 eV on average (0.3% of their size, and 0.03 eV at most).", "host": {"name": "Rh", "structure": "face-centred cubic", "space_group": "Fm-3m (225)", "r²SCAN lattice constants, Å": [3.801, 3.801, 3.801], "r²SCAN bulk modulus, GPa": 280, "supercell": "108 sites, at least 11.4 Å from their images"}, "sites": {"on the Rh site": {"solution energy, eV": {"r²SCAN": 0.88, "PBEsol": 0.96, "RPBE": 0.9, "optB86b-vdW": 0.93}, "agreement": "r²SCAN, PBEsol, RPBE and optB86b-vdW put it from 0.88 to 0.96 eV, a spread of 9% of r²SCAN's value.", "in r²SCAN": {"guest's nearest atoms' distances, Å": {"Rh": [2.76, 2.76, 2.76, 2.76, 2.76, 2.76, 2.76, 2.76, 2.76, 2.76, 2.76, 2.76]}, "guest's Bader charge, e": 0.67, "guest's Bader volume, Å³": 15.9, "guest's moment, μB": 0.0, "relaxation volume, Å³": 8.9, "those distances in the perfect crystal, Å": {"Rh": [2.69, 2.69, 2.69, 2.69, 2.69, 2.69, 2.69, 2.69, 2.69, 2.69, 2.69, 2.69]}, "guest's distance from the site, Å": 0.0, "largest move of a host atom, Å": 0.07, "strain energy of the fixed cell, eV": 0.05, "atoms around the guest (x y z from it, Å)": "Rh 0.00 1.95 1.95; Rh 0.00 1.95 -1.95; Rh 1.95 0.00 1.95; Rh 1.95 1.95 0.00; Rh 1.95 -1.95 0.00; Rh 1.95 0.00 -1.95; Rh -1.95 0.00 1.95; Rh -1.95 1.95 0.00; Rh -1.95 0.00 -1.95; Rh 0.00 -1.95 1.95; Rh -1.95 -1.95 0.00; Rh 0.00 -1.95 -1.95"}}}, "compared": {"each route's highest saddle over the guest on its lowest site, eV": {"by vacancies": {"r²SCAN": 3.2, "PBEsol": 3.57, "RPBE": 2.94, "optB86b-vdW": 3.35}}}, "run_times": ["r²SCAN relaxation of the perfect supercell, in our DFT code (108 atoms): 53 s on 16 vCPUs (AMD EPYC).", "r²SCAN single points at the full cutoff, on the fine mesh with a search for lower electronic states, and on the coarse mesh, in our DFT code (108 atoms): 690 s on 16 vCPUs (AMD EPYC).", "single points in PBEsol, RPBE, optB86b-vdW, in our DFT code (108 atoms): 174 s on 8 vCPUs (AMD EPYC).", "relaxations of a reference crystal or molecule in each functional, in our DFT code, 4 runs (1 to 6 atoms): 6 to 60 s each on 8 vCPUs (AMD EPYC).", "a search for single sites' forms with the learned potential PET-OMat-S 1.0, which only proposes structures (108 atoms): 36 s on 4 vCPUs (AMD EPYC).", "r²SCAN relaxations of one site, in our DFT code (108 atoms): 108 s on 8 vCPUs (Intel Xeon 6975P-C).", "r²SCAN single points at the full cutoff, on the fine mesh with a search for lower electronic states, and on the coarse mesh, in our DFT code (108 atoms): 43 s on one H100.", "single points in PBEsol, RPBE, optB86b-vdW, in our DFT code (108 atoms): 11 s on one H100."]}